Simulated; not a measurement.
{"formula": "Li3N", "space_group": "P6/mmm", "property": "the gap's shift by zero-point motion and by warming, and its slope", "method": {"name": "the gap with temperature, starting from the crystal as relaxed in r²SCAN", "program": "VASP 6.6.1; our DFT code; the learned potential PET-OMAD; the learned potential PET-MAD", "settings": {"functional": "r2SCAN"}, "run_in": "r²SCAN", "in_general": "Second-order perturbation theory (Allen, Heine and Cardona, non-adiabatic) shifts the ground state's band edges by PBEsol's or r²SCAN's harmonic phonons, corrected for long polar waves. Thermal expansion comes from a learned potential, which relaxes the crystal itself, and its effect from the ground state's method. Anharmonicity, spin–orbit coupling and excitons are omitted. PBE's zero-point shifts mostly lie within 25% of measured ones (Miglio and others, 2020), and slopes are usually too gentle. A run that names no functional takes r²SCAN where the tool allows that for the crystal, and otherwise PBEsol. In our tests on 15 crystals, r²SCAN's zero-point shifts were 40% over measured ones at the median. PBEsol's shifts are ABINIT's or Quantum ESPRESSO 7.5's, with our own pseudopotentials. r²SCAN's are VASP's, from displaced supercells. Our scripts join the sums and work out α, the expansion, supercells' force constants and, outside ABINIT, the longest waves."}, "structure": {"cell": {"a": 3.61, "c": 3.856}, "sites": [["Li", "1a", 0, 0, 0], ["Li", "2d", "1/3", "2/3", 0.5], ["N", "1b", 0, 0, 0.5]], "relaxed_in": "r²SCAN", "starting_structure": "a measured one from the Crystallography Open Database"}, "values": {"zero-point_shift_of_the_gap_with_r²SCAN's_phonons_in_meV": null, "shift_of_the_gap_at_300_K_from_the_static_crystal's_with_r²SCAN's_phonons_in_meV": null, "change_of_the_gap_with_temperature_near_300_K_with_r²SCAN's_phonons_in_meV/K": null, "change_of_the_gap_with_temperature_near_300_K_at_a_fixed_lattice_with_r²SCAN's_phonons_in_meV/K": null, "zero-point_shift_of_the_gap_at_a_fixed_lattice_with_r²SCAN's_phonons_in_meV": null, "shift_of_the_gap_at_300_K_at_a_fixed_lattice_with_r²SCAN's_phonons_in_meV": null, "band_gap_at_300_K_with_r²SCAN's_phonons_in_eV": null, "Fröhlich_coupling_α_of_the_more_strongly_coupled_carrier_with_r²SCAN's_phonons": null}, "notes_on_the_results": {"notes": ["The gap with temperature, by the non-adiabatic theory of Allen, Heine and Cardona in VASP, with r²SCAN's electrons and harmonic phonons in the ground state's own cell: no result. In r²SCAN it has a phonon of next to no energy at Γ, so there are no harmonic vibrations to average over. So soft a mode depends on the functional and the meshes, and needn't mean that the crystal distorts."]}, "run_times": {"this_calculation": ["Our DFT code, r²SCAN single point (4 atoms, 448 k-points): 1 s on 4 vCPUs (AMD EPYC).", "Our DFT code, r²SCAN DFPT permittivity and Born charges with their ground state (4 atoms, 448 k-points, 8×8×8 k-mesh for the field's response in a reduced basis): 33 s on 4 vCPUs (Intel Xeon).", "The learned potential PET-OMAD, relaxation, and quasi-harmonic phonons in supercells (4-atom unit cell): 66 s on 4 vCPUs (Intel Xeon).", "The learned potential PET-MAD, relaxation, and quasi-harmonic phonons in supercells (4-atom unit cell): 1.9 min on 4 vCPUs (Intel Xeon)."]}}